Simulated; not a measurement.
{"formula": "CaOs4Si2", "space_group": "Cmmm", "property": "orbital make-up of the electronic states", "method": {"name": "r²SCAN, with Löwdin's projections of the states", "program": "our DFT code", "known_error": "In our tests on 61 crystals, our DFT code and VASP agreed within 0.05 eV on a centre and 1 point on a share nine times in ten, but another choice of orbitals often changes a share by 10 to 60% of itself, and typically moves a centre by 0.1 eV, or by 0.3 for an early metal's d and 0.7 for a metal's p."}, "notes": ["Our DFT code projects the states on free atoms' orbitals, made orthogonal by Löwdin's method, and our own script averages over energy, so counts and shares are approximate.", "A shell's centre is the mean energy of the middle 80% of its filled states, over all its element's atoms, and its marks are the means around their 10% and 90% points. Its count includes its share of the bonds, so a formally empty shell has one too.", "Energies are from the Fermi level, and states are counted down to −12 eV, or −17 for Si 3p. A shell may have gaps between its marks, so its centre is a mean and needn't be a level. Weight in a distant band can pull a mark far out, and the centre too.", "Densities of states are of both spins, and are converged to about 5%, except beside narrow peaks and in dips. Those at the Fermi level are averaged over about 0.1 eV, so beside a steep edge they take in its tail.", "The rest of the states lies in shells that aren't named, such as most elements' outer s, or in no orbital, as between the atoms. Most metals' empty p shells aren't projected on, so their neighbours' counts and shares take in part of that weight.", "The empty d shell of Ca is projected on for the shares, and not for the counts.", "The d shell of Ca is wide enough to take in part of the neighbours' states, so its weight at the Fermi level can be too high.", "These states are calculated without spin–orbit coupling, which would split Os 5d."], "values": {"filled_shells": {"Os 5d": {"electrons_per_atom": 7.0, "centre_eV": -3.87, "lower_mark_eV": -6.7, "upper_mark_eV": -1.4}, "Si 3p": {"electrons_per_atom": 3.2, "centre_eV": -4.12, "lower_mark_eV": -7.7, "upper_mark_eV": -1.6}}, "states_at_the_fermi_level_per_eV_per_atom": 0.16, "mean_states_per_eV_per_atom_in_ranges_from_the_fermi_level": {"−1.5 to 0 eV": 0.4, "−0.3 to 0 eV": 0.12, "0 to 0.3 eV": 0.24, "0 to 1.5 eV": 0.64}, "shares_at_the_fermi_level_percent": {"Os 5d": 77, "Si 3p": 10, "Ca 3d": 8, "the rest": 6}, "states_at_the_fermi_level_per_eV_per_atom_of_its_element": {"Ca 3d": 0.088, "Os 5d": 0.22, "Si 3p": 0.057}}, "structure": {"cell": {"a": 3.977, "b": 14.144, "c": 3.952}, "sites": [["Ca", "2a", 0, 0, 0], ["Os", "4i", 0, 0.3083, 0], ["Os", "4j", 0, 0.1877, 0.5], ["Si", "4j", 0, 0.4142, 0.5]], "relaxed_in": "r²SCAN", "starting_structure": "a calculated one from the Alexandria database"}, "ground_state": {"method": "r²SCAN", "program": "our DFT code", "energy_above_hull_meV_per_atom": 0, "magnetic_order": "none"}, "notes_on_the_results": {"notes": ["Within 1.5 eV of the Fermi level the density of states, per eV and atom and averaged over about 0.1 eV, is highest (0.89) at +1.45 eV. Within 1.5 eV of the Fermi level it is lowest (0.11) at −0.25 eV."]}, "run_times": {"this_property": ["Our DFT code, r²SCAN single point with density of states, 2 runs (7 atoms, 9×9×9 k-mesh, 17×17×17 k-mesh for the density of states): 28 to 33 s each on 16 vCPUs (Intel Xeon).", "Of these, the runs added for the analysis of the shells (methods run: r²SCAN) used 8.8 vCPU-minutes.", "Of these, the runs added for the analysis of the Fermi level (methods run: r²SCAN) used 7.5 vCPU-minutes.", "A calculation may also rest on runs that weren't added for it."]}}